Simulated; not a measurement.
{"formula": "Mg4Rh3Pd", "space_group": "I4/mmm", "property": "optical response and colour of a metal", "method": {"name": "r²SCAN", "program": "dft", "known_error": "In our tests on 21 metals, its reflectance near 633 nm missed the measured one by 4 percentage points in the median, but by 19 to 28 in copper, TiN and AuAl₂, and in an earlier test by 38 in VN."}, "notes": ["The spectrum is that of independent particles, without local fields or spin–orbit coupling. The free electrons' damping isn't calculated, but taken as 0.1 eV. The transitions between bands are smeared by 0.1 eV, and their lifetimes, which would smooth peaks and dips, are left out.", "A reflectance is a flat surface's at normal incidence, and the colour is that of its mirror reflection in daylight. They and ε are means over polarisations. The film is free-standing and has that mean ε, and the sunlight is AM1.5G. The sphere is far smaller than the wavelength, and a value for a range is a mean over photon energy.", "The lowest plasmon is taken as the first energy at which ε₁ rises through zero with an ε₂ under 2, or under 5 if that zero is sharp. The strongest peak of energy loss can lie far higher. Over 8 eV ε₁ often grazes zero, so the plasmon can be many eV wide, and another zero could have counted. Its energy hasn't been tested against measurement."], "values": {"unscreened_plasma_energy_of_free_electrons_eV": 5.94, "least_unscreened_plasma_energy_over_polarisations_eV": 5.76, "polarisation_of_plasmon_and_onset": "none, as they are those of the mean ε", "lowest_plasmon_eV": 15.08, "interband_onset_eV": null, "reflectance_percent": {"450 nm": 53, "550 nm": 59, "633 nm": 61, "650 nm": 61}, "permittivity_at_633_nm": {"ε1": -7.6, "ε2": 16}, "interband_ε2": {"0.5 eV": 38, "0.75 eV": 25, "1 eV": 17, "1.25 eV": 15, "1.5 eV": 17, "2 eV": 15, "3 eV": 8.8, "5 eV": 5.3}, "plasmonic_quality_−ε1/ε2_at_633_nm": 0.47, "colour_CIELAB": {"L*": 81, "a*": 0, "b*": 5, "C*": 5}, "sunlight_absorbed_by_an_opaque_piece_percent": 34, "daylight_through_a_10_nm_film_percent": 31, "width_of_hyperbolic_range_eV": 0.0, "absorption_of_a_small_sphere_in_water_um2_per_um3": {"400 to 700 nm": 23, "700 to 1350 nm": 6.2}, "mean_interband_ε2_from_800_to_2500_nm": 21}, "structure": {"cell": {"a": 4.389, "c": 12.394}, "sites": [["Mg", "8g", 0, 0.5, 0.1268], ["Rh", "2a", 0, 0, 0], ["Rh", "4e", 0, 0, 0.2494], ["Pd", "2b", 0, 0, 0.5]], "relaxed_in": "r²SCAN", "starting_structure": "a calculated one from the Alexandria database"}, "ground_state": {"method": "r²SCAN", "program": "dft", "energy_above_hull_meV_per_atom": 0, "magnetic_order": "none"}, "notes_on_the_results": {"notes": ["The free electrons' plasma energy is 5.94 eV (6.0 across c and 5.8 along c). The mean ε₁ first rises through zero at 6.86 eV, but with an ε₂ of 2.1 that is too damped to count as a plasmon. With such a loss a zero counts only if its width is under a fifth of its energy, and this one's width is 3.00 eV. The lowest zero that is sharp, or has little loss, is the plasmon at 15.08 eV.", "The mean ε₂ of the transitions between bands is already over 1 at 0.3 eV, the lowest energy that is looked at, so no onset is given. A clear window, in which it stays under 1 just above the plasmon, is looked for only where the plasmon lies under 5 eV.", "At 633 nm, depending on the polarisation, it reflects 62% across c and 60% along c, a contrast of 2 points.", "The absorption of a small sphere of it in water has no strong, clear peak between 0.5 and 5 eV, but rises to 89 μm² per μm³ by 5 eV. The sphere's plasmon needs ε₁ near −3.5 and a small ε₂."]}, "run_times": {"this_property": ["r²SCAN single point with independent-particle optics (8 atoms, 512 k-points, 113 bands, k·p interpolation between the k-points): 76 s on 4 vCPUs (AMD EPYC)."]}}